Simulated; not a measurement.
{"formula": "Sc8Zr", "space_group": "Fmm2", "property": "magnetic ground state among collinear orders", "method": {"name": "r²SCAN", "program": "dft", "known_error": "On metals with no moment on V to Ni or in an f shell in our tests, it told rightly whether a magnet has a net moment or is an antiferromagnet in 4 of 7, gave moments to 7 of 18 that have no magnetic order, and made weak magnets' moments several times too large. Its competing phases and elements may have used any of our builds. Put on one zero, their energies agreed within 0.13 meV per atom in nine of ten, but about one magnetic run in fifty ended in another state."}, "notes": ["The moments are spins alone, and a site's is that within a sphere whose radius is about 0.4 of its atom's shortest bond.", "A label such as Sc3 counts that element's sites, in the structure's order.", "The polarisation is averaged over about 0.1 eV.", "r²SCAN can give a metal moments that are too large, or that the real one lacks, and can choose the wrong order."], "caution": "Some of these results are doubtful; see the notes after them.", "values": {"magnetic_order": "ferromagnetic", "kind_of_order_is_decided_in_this_method": true, "net_moment_μB_per_formula_unit": 2.41, "magnetisation_T": 0.13, "site_moments_μB": {"Sc3": -0.1, "Sc1": 0.06, "Sc2": 0.59, "Sc5": -0.07, "Sc4": 0.63, "Zr": -0.04}, "spin_polarisation_at_fermi_level_percent": 38, "list_of_orders": [{"order": "spins opposed in all of the Sc–Sc pairs at 3.34 Å (0.5 μB on only 1/4 of the Sc)", "energy_meV_per_magnetic_atom": -11.7}, {"order": "parallel spins", "energy_meV_per_magnetic_atom": -7.9}, {"order": "spins opposed in 2/3 of the Sc–Sc pairs at 3.31 Å and all at 3.34 Å", "energy_meV_per_magnetic_atom": -7.3}, {"order": "Sc opposed to Zr (spins opposed in none of the Sc–Sc pairs at 3.18 Å, all of the Sc–Zr pairs at 3.24 Å, none of the Sc–Sc pairs at 3.31 Å and none at 3.34 Å) (0.2 μB on Zr)", "energy_meV_per_magnetic_atom": 0}, {"order": "spins opposed in all of the Sc–Sc pairs at 3.18 Å (0.2 μB on only half of the Sc)", "energy_meV_per_magnetic_atom": 6.2}]}, "structure": {"cell": {"a": 4.766, "b": 14.299, "c": 13.095}, "sites": [["Sc", "4a", 0, 0, 0], ["Sc", "4a", 0, 0, 0.3298], ["Sc", "8c", 0, 0.1632, 0.1623], ["Sc", "8c", 0, 0.1649, 0.8303], ["Sc", "8c", 0, 0.166, 0.5014], ["Zr", "4a", 0, 0, 0.663]], "relaxed_in": "r²SCAN", "starting_structure": "a calculated one from the Alexandria database"}, "ground_state": {"method": "r²SCAN", "program": "dft", "energy_above_hull_meV_per_atom": 69}, "notes_on_the_results": {"notes": ["By their coarse meshes of k-points, the list's energies can be several meV off.", "The crystal's structure is within 0.1 Å of space group Fmmm.", "The crystal's relaxation began in space group I4/mmm with 9 atoms in the primitive cell, and didn't keep that symmetry.", "Another structure of this formula, one from our own calculations in space group Cm, lies 62 meV per atom below the crystal.", "This is the lowest state found from 54 collinear starts. The list's distances and energies, per magnetic atom, are from rougher runs with fewer k-points, on the structure relaxed from parallel spins. With the two compared states relaxed and with the full k-points, the best other state lies 12.3 meV per magnetic atom higher. The list leaves out the state without moments, which lies at +6.8. The atoms that count as magnetic here are 3/8 of the Sc."]}}